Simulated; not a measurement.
{"formula": "Ba5P5I3", "space_group": "C2/m", "property": "relaxed structure and formation energy", "method": {"name": "r²SCAN+rVV10", "program": "dft", "known_error": "On compounds with a large volume per atom in our tests, it missed measured formation enthalpies by 0.06 eV per atom and volumes by 1.7% on average. Its competing phases and elements may have used any of our builds. Put on one zero, their energies agreed within 0.13 meV per atom in nine of ten, but about one magnetic run in fifty ended in another state."}, "notes": ["A learned potential took the relaxation's first steps, and DFT finished it. No distortion of lower symmetry was looked for, except any that an order of spins or orbitals brings, so the crystal may be unstable against one.", "The values with spin–orbit coupling rest on a further run, with no atom moved. All the others leave it out.", "The hull is built from a list of measured and predicted phases of these elements, in the same method. Most of those were relaxed by a learned potential and then loosely by DFT, which in a few left the potential's cell as it was.", "The states at the Fermi level are averaged over about 0.1 eV.", "A label such as Ba1 counts that element's sites, in the structure's order.", "The formation energy is relative to bcc Ba, black P (measured enthalpies usually start from red P or else from white P, which lies higher) and solid I₂.", "Our list of phases has no other structure of this formula, so none was compared."], "structure": {"cell": {"a": 42.621, "b": 4.548, "c": 9.428, "beta": 92.5}, "sites": [["Ba", "4i", 0.0413, 0, 0.3492], ["Ba", "4i", 0.0594, 0, 0.794], ["Ba", "4i", 0.2604, 0, 0.2243], ["Ba", "4i", 0.3422, 0, 0.9506], ["Ba", "4i", 0.3612, 0, 0.4155], ["P", "4i", 0.1303, 0, 0.8262], ["P", "4i", 0.1797, 0, 0.7835], ["P", "4i", 0.2093, 0, 0.9746], ["P", "4i", 0.436, 0, 0.4415], ["P", "4i", 0.4854, 0, 0.3959], ["I", "4i", 0.1245, 0, 0.2979], ["I", "4i", 0.29, 0, 0.605], ["I", "4i", 0.4494, 0, 0.932]], "relaxed_in": "r²SCAN+rVV10", "before_relaxation": {"source": "a measured one from the Crystallography Open Database", "space_group": "C2/m", "cell": {"a": 42.664, "b": 4.563, "c": 9.431, "beta": 92.2}, "sites": [["Ba", "4i", 0.0418, 0, 0.3493], ["Ba", "4i", 0.0591, 0, 0.7943], ["Ba", "4i", 0.26, 0, 0.2243], ["Ba", "4i", 0.3424, 0, 0.9506], ["Ba", "4i", 0.3616, 0, 0.4152], ["P", "4i", 0.1304, 0, 0.8263], ["P", "4i", 0.1799, 0, 0.7829], ["P", "4i", 0.2093, 0, 0.9734], ["P", "4i", 0.4361, 0, 0.4397], ["P", "4i", 0.4858, 0, 0.3951], ["I", "4i", 0.125, 0, 0.2993], ["I", "4i", 0.29, 0, 0.6041], ["I", "4i", 0.4485, 0, 0.9322]]}}, "values": {"formation_energy_eV_per_atom": -1.51, "energy_above_hull_meV_per_atom": 0, "cohesive_energy_eV_per_atom": 4.07, "band_gap_eV": 0.0, "states_at_fermi_level_per_eV_per_atom": 0.14, "unenhanced_sommerfeld_coefficient_mJ_per_K2_per_mol_of_atoms": 0.33, "density_g_per_cm3": 4.45, "volume_Å3_per_atom": 35.11, "magnetic_order": "none", "formation_energy_with_spin_orbit_eV_per_atom": -1.505, "band_gap_with_spin_orbit_eV": 0.0, "states_at_fermi_level_with_spin_orbit_per_eV_per_atom": 0.14, "dimensions_of_bonding": 3, "is_polar": false, "nearest_neighbours_Å": {"P–P": 2.15, "Ba–P": 3.02, "Ba–I": 3.47}, "neighbours": {"Ba1 and Ba4": "6 P at 3.14 to 3.54 Å and 3 I at 3.53 to 3.86 Å [more I from 4.58 Å]", "Ba2": "5 P (1 at 3.02, 2 at 3.19 and 2 at 3.42 Å) and 2 I at 3.47 Å", "Ba3 and Ba5": "5 P at 3.14 to 3.42 Å and 3 I at 3.56 to 3.75 Å", "P1, P3 and P4": "1 P at 2.15 to 2.17 Å and 5 Ba at 3.02 to 3.28 Å", "P2 and P5": "2 P at 2.15 to 2.28 Å (109 to 113° apart) and 6 Ba at 3.34 to 3.54 Å", "I1": "5 Ba (2 at 3.56 and 3 at 3.60 Å)", "I2": "5 Ba at 3.56 to 3.86 Å", "I3": "4 Ba (2 at 3.47 and 2 at 3.53 Å)"}, "lowest_mixture_of_other_formulas": [{"formula": "Ba3P3I2", "space_group": "Pnma", "share_of_atoms": 0.879, "formation_energy_eV_per_atom": -1.524, "structure_is_from": "the Materials Project"}, {"formula": "Ba3P4", "space_group": "Fdd2", "share_of_atoms": 0.077, "formation_energy_eV_per_atom": -1.186, "structure_is_from": "the Materials Project"}, {"formula": "Ba2PI", "space_group": "R-3m", "share_of_atoms": 0.044, "formation_energy_eV_per_atom": -1.711, "structure_is_by_analogy": true}], "energy_above_that_mixture_meV_per_atom": -4}, "measured": ["Measured at an unlisted temperature: a = 42.664 Å, b = 4.563 Å, c = 9.431 Å and β = 92.20° (Nuss and Jansen, Zeitschrift für anorganische und allgemeine Chemie 629, 387, 2003; COD 1536184). The relaxed volume is 0.5% smaller. In the measured cell, the relaxed fractional coordinates put every atom within 0.04 Å of its measured place.", "Measured: volume 35.28 Å³/atom (diffraction)."], "notes_on_the_results": {"notes": ["Through its 5 to 6 P and 2 to 3 I, each Ba shares faces with 3 to 5 Ba, edges with 6 to 8 Ba, and corners with 5 to 7 Ba.", "The relaxed crystal is itself among the listed phases, one from the Materials Project, and the Materials Project or the COD lists a sample in its space group.", "No moments survive from a start with parallel spins."]}, "run_times": {"relaxation_and_ground_state": ["The learned potential PET-MAD, first guess at the structure, which DFT may not use (26 atoms): 10 s on 4 vCPUs (Intel Xeon).", "r²SCAN+rVV10 single point, 3 runs (26 atoms): from 16 s (15 k-points, spin-polarised) to 29 s (60 k-points, spin-polarised, light settings) on 16 vCPUs (AMD EPYC), summing to 61 s.", "r²SCAN+rVV10 relaxation, 2 runs (26 atoms): 66 s (60 k-points, 8 steps) and 77 s (144 k-points, 5 steps) on 16 vCPUs (AMD EPYC).", "r²SCAN+rVV10 single point with band energies (26 atoms, 75 k-points, bands at 122 k-points): 68 s on 16 vCPUs (AMD EPYC).", "r²SCAN+rVV10 single point with density of states (26 atoms, 49 k-points, 392-point k-mesh for the density of states): 53 s on 16 vCPUs (AMD EPYC).", "r²SCAN+rVV10+SOC single point with density of states (26 atoms, 49 k-points, 392-point k-mesh for the density of states): 3.6 min on 16 vCPUs (AMD EPYC).", "Together these used 2.4 vCPU-hours."]}}